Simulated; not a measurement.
{"formula": "Sc6OsTe2", "space_group": "P-62m", "property": "electric field gradients and quadrupole couplings", "method": {"name": "r²SCAN", "program": "dft", "known_error": "These runs use's own PAW data, which differ from the ground state's."}, "notes": ["The gradients are for atoms at rest. Vzz is the tensor's principal value of largest size. A coupling is the size of eQVzz/h, for the isotope's tabulated quadrupole moment Q (Stone, IAEA, INDC(NDS)-0833, 2021). A site's number counts its element's sites in the structure's order.", "Spin–orbit coupling is left out, which can move the gradients at and beside Os and Te. In our tests it moved some heavy elements' by next to nothing, and Bi's in Bi₂Se₃ by over half.", "We haven't compared a gradient at Os with measurement, so the known error doesn't cover it."], "caution": "Some of these results are doubtful; see the notes after them.", "values": {"sites": {"Sc1": {"Vzz_1e21_V_per_m2": -3.62, "asymmetry": 0.27, "isotope": "45Sc", "quadrupole_coupling_size_MHz": 19.2, "highest_NQR_line_MHz": 4.09}, "Sc2": {"Vzz_1e21_V_per_m2": 2.65, "asymmetry": 0.96, "isotope": "45Sc", "quadrupole_coupling_size_MHz": 14.1, "highest_NQR_line_MHz": 2.73}, "Os": {"Vzz_1e21_V_per_m2": 27.3, "asymmetry": 0.0, "Vzz_axis": "along c", "isotope": "189Os", "quadrupole_coupling_size_MHz": 568, "highest_NQR_line_MHz": 284}, "Te": {"Vzz_1e21_V_per_m2": -6.77, "asymmetry": 0.0}}}, "structure": {"cell": {"a": 7.713, "c": 3.881}, "sites": [["Sc", "3f", 0.3832, 0, 0], ["Sc", "3g", 0.7619, 0, 0.5], ["Os", "1a", 0, 0, 0], ["Te", "2d", "1/3", "2/3", 0.5]], "relaxed_in": "r²SCAN", "starting_structure": "a measured one from the Crystallography Open Database"}, "ground_state": {"method": "r²SCAN", "program": "dft", "energy_above_hull_meV_per_atom": 0, "magnetic_order": "none"}, "notes_on_the_results": {"notes": ["By Löwdin's projections in the DFT code, Os's d orbitals hold 7.26 electrons, and dxy + dx²−y² − (dxz + dyz)/2 − dz² is −0.02, with z along the axis of Vzz. These counts move charge from anions to cations, so they compare only between sites with like neighbours, and to about 0.03 electron. A positive imbalance makes Vzz more positive, but uneven p orbitals, which aren't counted, often outweigh it.", "At Sc1, Sc2 and Te, a coarser mesh of k-points may change the gradient by up to a quarter, or by 0.04 × 10²¹ V/m² where it is small.", "Where the asymmetry is near 1, Vzz's sign and axis say little."]}, "run_times": {"this_property": ["r²SCAN single point with electric field gradients (9 atoms, 2,541 k-points): 2.6 min on 4 vCPUs (Intel Xeon).", "r²SCAN single point with electric field gradients on a coarser k-mesh as a check (9 atoms, 1,296 k-points): 68 s on 4 vCPUs (Intel Xeon).", "r²SCAN single point (9 atoms, 637 k-points): 26 s on 4 vCPUs (AMD EPYC).", "Together these used 17 vCPU-minutes."]}}